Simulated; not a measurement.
{"formula": "Nd2Tl", "space_group": "P6_3/mmc", "property": "a calculation that gave no result", "of": {"calculation": "a search for hops in a learned potential", "settings": {"ion": "Nd", "by": "vacancy"}}, "method": {"name": "a search for hops in a learned potential, for the crystal as relaxed in r²SCAN", "program": "UPET 0.3.1, and our DFT code"}, "notes": ["The remaining notes are on the crystal's structure and ground state.", "Nd is calculated as trivalent, with its 4f electrons held in the core, so their moment and levels are left out. Its PAW file is pslibrary's, regenerated with an added f projector that was set by agreement with VASP.", "The ground state's values with spin–orbit coupling are our DFT code's without it, plus the changes that VASP finds in r²SCAN, since our DFT code can't add it with our PAW files that hold 4f electrons in the core.", "r²SCAN can give a metal moments that are too large, or that the real one lacks, and can choose the wrong order."], "structure": {"cell": {"a": 5.562, "c": 6.947}, "sites": [["Nd", "2a", 0, 0, 0], ["Nd", "2c", "1/3", "2/3", 0.25], ["Tl", "2d", "1/3", "2/3", 0.75]], "relaxed_in": "r²SCAN", "starting_structure": "a measured one from the Crystallography Open Database"}, "ground_state": {"method": "r²SCAN", "program": "our DFT code", "energy_above_hull_meV_per_atom": 9, "magnetic_order_without_4f_moments": "ferromagnetic"}, "notes_on_the_results": {"notes": ["No barrier is given for Nd by vacancies, since the lowest path that was found between Nd's own sites needs a hop of 3.65 Å, while Tl's lie 3.21 Å from them, so that a cycle of jumps through those, which isn't tried, may be lower. So DFT had no sound path to calculate. The search ran in the learned potential PET-OMat, in a supercell of 54 atoms that repeats every 11.9 Å, with the crystal's lattice held. The vacancy and its saddles were then relaxed again in a cell of 216 atoms (20.5 Å), whose energies are given. In PET-OMat the perfect supercell is slightly unstable: relaxed from small random shifts, its atoms end up to 0.22 Å from their sites, and its energy falls by 3.6 meV per atom, or 0.19 eV in all. The hops are those of the distorted supercell, with one of each kind standing for the rest. The vacancy is lowest at Nd2. It is as low at Nd1. Energies are counted from the vacancy's lowest form. The vacancy's lowest hops are one from Nd1 to Nd2, of 3.65 Å, with its saddle at 0.11 eV (0.28 in the smaller cell); one from Nd1 to Nd1, of 3.47 Å along c, at 0.19 eV. Of 3 candidate hops, 2 were followed to a saddle. As the potential relaxes them, without DFT, the hops that it followed to a saddle cross the crystal in all three directions at 0.11 eV, which fails a check and may be far off. That figure doesn't count as a value. Every barrier, place, length and energy here, but the perfect crystal's, comes from structures that the learned potential relaxed and DFT didn't. Within one search, any second potential only recalculates the energies, with no atom moved, and its figures aren't given here."]}, "run_times": {"this_calculation": ["The learned potential PET-OMat, relaxations and nudged elastic bands for a vacancy's hops, then single points of the smaller cell in MACE-MPA-0 (53 atoms, at least 2 paths, minima and saddles relaxed again with 215 atoms): 4.0 min on 16 vCPUs (AMD EPYC)."]}}